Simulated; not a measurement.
{"formula": "Gd2GeMoO8", "space_group": "I-4", "property": "relaxed structure and formation energy", "method": {"name": "r²SCAN", "program": "dft", "known_error": "On oxides and halides in our tests, it missed measured formation enthalpies by 0.07 eV per atom and volumes by 1% on average. Its competing phases and elements may have used any of our builds. Put on one zero, their energies agreed within 0.13 meV per atom in nine of ten, but about one magnetic run in fifty ended in another state."}, "notes": ["A learned potential took the relaxation's first steps, and DFT finished it. No distortion of lower symmetry was looked for, except any that an order of spins or orbitals brings, so the crystal may be unstable against one.", "The hull is built from a list of measured and predicted phases of these elements, in the same method. Most of those were relaxed by a learned potential and then loosely by DFT, which in a few left the potential's cell as it was.", "In our tests the cohesive energies of 22 transition metals missed by 0.4 eV per atom on average, and a compound carries its elements' errors in proportion.", "A label such as Gd1 counts that element's sites, in the structure's order.", "Our list of phases has no other structure of this formula, so none was compared.", "The relaxed crystal is itself among the listed phases, one from the Materials Project.", "The gap in r²SCAN is typically 20 to 30% too narrow, by our tests.", "r²SCAN can choose the wrong magnetic order, or give one to a crystal that really has none."], "structure": {"cell": {"a": 5.143, "c": 11.192}, "sites": [["Gd", "2a", 0, 0, 0], ["Gd", "2c", 0, 0.5, 0.25], ["Ge", "2b", 0, 0, 0.5], ["Mo", "2d", 0, 0.5, 0.75], ["O", "8g", 0.1522, 0.2445, 0.8313], ["O", "8g", 0.1632, 0.7589, 0.4141]], "relaxed_in": "r²SCAN", "before_relaxation": {"source": "a calculated one from the Materials Project", "space_group": "I-4", "cell": {"a": 5.196, "c": 11.297}, "sites": [["Gd", "2a", 0, 0, 0], ["Gd", "2c", 0, 0.5, 0.25], ["Ge", "2b", 0, 0, 0.5], ["Mo", "2d", 0, 0.5, 0.75], ["O", "8g", 0.1531, 0.2413, 0.831], ["O", "8g", 0.1639, 0.757, 0.4146]]}}, "values": {"formation_energy_eV_per_atom": -2.856, "energy_above_hull_meV_per_atom": 0, "cohesive_energy_eV_per_atom": 6.21, "band_gap_eV": 2.8, "gap_is_direct": false, "least_direct_gap_eV": 2.96, "density_g_per_cm3": 6.86, "volume_Å3_per_atom": 12.33, "magnetic_order": "ferrimagnetic", "kind_of_order_is_decided_in_this_method": true, "net_moment_μB_per_formula_unit": 0.0, "dimensions_of_bonding": 3, "is_polar": false, "nearest_neighbours_Å": {"Ge–O": 1.78, "Mo–O": 1.78, "Gd–O": 2.37}, "neighbours": {"Gd1": "8 O (4 at 2.39 and 4 at 2.40 Å) [GdO₈ triangular dodecahedron]", "Gd2": "8 O (4 at 2.37 and 4 at 2.42 Å) [GdO₈ triangular dodecahedron]", "Ge": "4 O at 1.78 Å [GeO₄ tetrahedron, angles 107 to 115°]", "Mo": "4 O at 1.78 Å [MoO₄ tetrahedron, angles 105 to 119°]", "O1": "1 Mo at 1.78 Å and 2 Gd at 2.37 and 2.40 Å", "O2": "1 Ge at 1.78 Å and 2 Gd at 2.39 and 2.42 Å"}, "shortest_distances_of_other_pairs_Å": {"Gd–Ge": 3.64, "Gd–Mo": 3.64, "Gd–Gd": 3.8, "Ge–Mo": 3.8}, "lowest_mixture_of_other_formulas": [{"formula": "Gd2Ge2O7", "space_group": "P4_12_12", "share_of_atoms": 0.458, "formation_energy_eV_per_atom": -2.782, "structure_is_from": "OQMD"}, {"formula": "Gd2Mo3O12", "space_group": "C2/c", "share_of_atoms": 0.354, "formation_energy_eV_per_atom": -2.701, "structure_is_from": "the Materials Project"}, {"formula": "Gd2MoO6", "space_group": "C2/c", "share_of_atoms": 0.188, "formation_energy_eV_per_atom": -3.147, "structure_is_from": "the Materials Project"}], "energy_above_that_mixture_meV_per_atom": -34}, "notes_on_the_results": {"notes": ["Through its 8 O, each Gd shares edges with 4 Gd, and corners with 4 Ge and 4 Mo. Through its 4 O, Ge shares corners with 8 Gd. Through its 4 O, Mo shares corners with 8 Gd.", "The formation energy is relative to ferromagnetic hcp Gd, diamond Ge, bcc Mo and O₂ molecules.", "The Gd₂Ge₂O₇ in the mixture lies 8 meV per atom below a measured form, which is in space group P1 (COD 1528084).", "Its opposed Gd moments are equal, as in an antiferromagnet, and it counts as ferrimagnetic only because no symmetry relates their sites.", "The band gap runs from the top of the valence bands at the zone-boundary point k = (0.5, 0, 0.5) in the spin of the positive moments to the bottom of the conduction bands at the zone-boundary point k = (0.5, 0.5, 0) in the other. The least direct gap within one spin lies at the zone-boundary point k = (0, 0, 1). Here k is in the reciprocal axes of the conventional cell."]}, "run_times": {"relaxation_and_ground_state": ["r²SCAN single point, 8 runs (spin-polarised): from 8 s (12 atoms, 36 k-points, light settings) to 83 s (12 atoms, 256 k-points) on 4 vCPUs, summing to 5.0 min.", "r²SCAN single point, 5 runs (spin-polarised): from 11 s (24 atoms, 32 k-points, light settings) to 40 s (24 atoms, 128 k-points) on 16 vCPUs (AMD EPYC), summing to 92 s.", "r²SCAN relaxation (12 atoms, 75 k-points, spin-polarised, 5 steps): 9 s on 16 vCPUs (AMD EPYC).", "r²SCAN single point with band energies, 2 runs (12 atoms, 256 k-points, spin-polarised): 10 s (bands at 31 k-points) and 14 s (bands at 81 k-points) on 16 vCPUs (AMD EPYC).", "Together these used 53 vCPU-minutes."]}}